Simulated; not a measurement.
{"formula": "Cs2PbCu2Cl6", "space_group": "C2/m", "property": "refractive index and optical absorption", "method": {"name": "r²SCAN+rVV10 by independent particles, moved to HSE06's gap, without excitons, local fields, phonons or spin–orbit coupling", "program": "dft", "known_error": "In our tests on 54 crystals with direct gaps over 1.2 eV, it missed the refractive index measured below the gap by 3% on average, while Abbe numbers were about a quarter too high, and absorption near the edge was often only half the measured."}, "notes": ["If p, d or f levels of Pb form a band edge, spin–orbit coupling mixes them, which can brighten a weak or forbidden transition, though not one that parity forbids, and can shrink the spread between polarisations.", "The onsets share the error of HSE06's gap. In our tests on ten halides of Tl or Pb, HSE06 without spin–orbit coupling missed the measured gap by 0.3 eV on average, either way.", "In our tests on five halides of Tl or Pb, HSE06's gap with the coupling was 0.4 to 1.0 eV narrower than the measured one.", "Coordinates of k are in the reciprocal axes of the conventional cell.", "The remaining notes are on the crystal's structure and ground state.", "r²SCAN binds monovalent Cu in halides too weakly against divalent Cu and the metal, by 0.3 to 0.5 eV for each Cu atom in our tests against measurement. So it makes the real CuCl, CuBr and CuI unstable, and halides with less Cu too stable.", "r²SCAN+rVV10 puts Cu's and Ag's filled d levels too high, so such a compound's gap is typically 1 to 2 eV too narrow, and can close.", "With spin–orbit coupling a gap in r²SCAN+rVV10 is usually too narrow, so it needn't be nearer the real one than the gap without."], "caution": "Some of these results are doubtful; see the notes after them.", "values": {"refractive_index_at_long_wavelengths": 1.86, "electronic_permittivity": 3.48, "refractive_index_at_589_nm": 1.93, "refractive_index_at_589_nm_by_polarisation": {"along c": 1.9, "along b": 1.91, "perpendicular to the bc plane": 1.97}, "birefringence_at_long_wavelengths": 0.058, "birefringence_at_589_nm": 0.072, "abbe_number": 17, "onset_of_direct_absorption_at_1_per_μm_eV": 3.53, "onset_above_band_gap_eV": 0.27, "onset_of_direct_absorption_at_10_per_μm_eV": 3.85, "direct_absorption_at_589_nm_per_μm": 0, "efficiency_of_an_ideal_solar_cell_0.5_μm_thick_by_direct_absorption_percent": 1.1}, "structure": {"cell": {"a": 13.071, "b": 7.547, "c": 7.739, "beta": 120.67}, "sites": [["Cs", "4i", 0.2337, 0, 0.718], ["Pb", "2a", 0, 0, 0], ["Cu", "4i", 0.4474, 0, 0.306], ["Cl", "4i", 0.2535, 0, 0.1967], ["Cl", "8j", 0.0363, 0.2512, 0.3011]], "relaxed_in": "r²SCAN+rVV10", "starting_structure": "a calculated one from the Alexandria database"}, "ground_state": {"method": "r²SCAN+rVV10", "program": "dft", "energy_above_hull_meV_per_atom": 37, "magnetic_order": "none"}, "notes_on_the_results": {"notes": ["Every transition is moved up by 1.29 eV, which makes the least direct gap 3.46 eV, as in HSE06. The band gap in HSE06 is 3.26 eV, and without phonons nothing is absorbed between the two.", "The transition across r²SCAN+rVV10's least direct gap, at the zone-boundary point k = (0, 0, 0.5), is weak: its Kane energy 2|p|²/m is 0.46 eV, as a mean over polarisations. That is summed over the 2 transitions within about 0.03 eV of the lowest. The first transition at that point whose mean Kane energy is 1 eV or more lies 2.32 eV higher.", "Some polarisation reaches 1 per μm at 3.51 eV, and at 3.66 eV all of them do, a spread of 0.15 eV. The first polarisation lies along b and the last at 15° from c, 90° apart.", "Up to 10 eV, the mean ε₂, smoothed by 0.1 eV, has peaks of 2.5 at 4.2 eV, 2.6 at 4.9 eV and 2.9 at 7.9 eV.", "Spin–orbit coupling, which is left out, narrows the least direct gap by 0.35 eV, and may move the onsets by as much. A solar cell's efficiency could be far from this one."]}, "run_times": {"this_property": ["HSE06 single point with band energies (11 atoms, 3×3×3 k-mesh, bands at 6 k-points): 27 s on 16 vCPUs (Intel Xeon).", "r²SCAN+rVV10 single point with independent-particle optics (11 atoms, 48 k-points, 114 bands, k·p interpolation between the k-points): 67 s on 4 vCPUs (Intel Xeon).", "r²SCAN+rVV10 single point with independent-particle optics (11 atoms, 48 k-points, 1 k-point for the optics, 22 empty bands): 44 s on 4 vCPUs (Intel Xeon).", "Together these used 15 vCPU-minutes."]}}